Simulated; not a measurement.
{"formula": "AgNbO3", "space_group": "Cmcm", "property": "band gap under pressure", "method": {"name": "r²SCAN, from cells of slightly less and more volume with the shape and atoms relaxed, at 0 K", "program": "dft", "known_error": "In our tests of r²SCAN on nine mostly stiff crystals without moments, the gap's dE/d ln V was on average 1.0 eV from the measured one and its dE/dP 7 meV per GPa, though a soft crystal's error per GPa can be many times that."}, "notes": ["The remaining notes are on the crystal's structure and ground state.", "A real form can lie above another if it is made at high pressure or temperature. DFT can also misrank two forms, as r²SCAN puts rutile above anatase, and hcp Co above bcc.", "r²SCAN puts Cu's and Ag's filled d levels too high, so such a compound's gap is typically 0.8 to 1.5 eV too narrow, and can close."], "caution": "Some of these results are doubtful; see the notes after them.", "values": {"gap_slope_with_pressure_meV_per_GPa": -21.7, "gap_slope_with_log_volume_eV": 3.85, "least_direct_gap_slope_with_log_volume_eV": 3.85, "hydrostatic_bulk_modulus_GPa": 178}, "structure": {"cell": {"a": 7.806, "b": 7.87, "c": 7.886}, "sites": [["Ag", "4c", 0, 0.0041, 0.25], ["Ag", "4c", 0, 0.5061, 0.25], ["Nb", "8d", 0.25, 0.25, 0], ["O", "8e", 0.209, 0, 0], ["O", "8f", 0, 0.2889, 0.0343], ["O", "8g", 0.2154, 0.7436, 0.25]], "relaxed_in": "r²SCAN", "starting_structure": "a calculated one from the Materials Project"}, "ground_state": {"method": "r²SCAN", "program": "dft", "energy_above_hull_meV_per_atom": 25, "band_gap_eV": 1.41, "magnetic_order": "none"}, "notes_on_the_results": {"notes": ["With 2% less and more volume (steps of 0.02 in ln V), and the shape and atoms relaxed, the pressure changes by +3.73 and −3.39 GPa, which is a bulk modulus of 178 GPa. Each 1% of volume changes a by 0.40%, b by 0.30% and c by 0.30%.", "The r²SCAN gap changes by −78 meV when squeezed and by +76 meV when stretched, so dE/d ln V is 3.85 eV and dE/dP is −21.7 meV per GPa.", "The gap stays direct, so the least direct gap has nearly the same slope.", "Its elastic constants didn't settle whether the structure is mechanically stable, and these results are for it with its symmetry kept.", "The remaining notes are on the crystal's structure and ground state.", "The crystal lies 25 meV per atom above another structure of this formula, one built by analogy in space group C2/m.", "Another structure of this formula, a measured one (COD 1100916) in space group Pbcm, lies 9 meV per atom below the crystal."]}, "run_times": {"this_property": ["r²SCAN relaxation in a fixed cell, 6 runs (20 atoms, 150 k-points): from 10 s (3 steps) to 19 s (4 steps) on 16 vCPUs (AMD EPYC), summing to 88 s.", "r²SCAN single point with band energies, 2 runs (20 atoms, 32 k-points, bands at 41 k-points): 15 to 21 s each on 4 vCPUs (AMD EPYC).", "r²SCAN single point with band energies (20 atoms, 32 k-points, bands at 41 k-points): 6 s on 16 vCPUs (AMD EPYC).", "Together these used 27 vCPU-minutes."]}}